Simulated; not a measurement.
{"formula": "CoTiO3", "space_group": "R-3", "property": "relaxed structure and ground state", "method": {"name": "r²SCAN+D3", "program": "dft", "in_general": "The crystal is relaxed with density functional theory in a plane-wave PAW code, using r²SCAN+D3, with spin. That is r²SCAN, a meta-GGA functional, with the D3(BJ) correction for dispersion forces. DFT starts from a learned potential's guess (PET-MAD or PET-OMat) where that lies near the starting structure, and from the starting structure too where the guess goes far. A few collinear magnetic orders are tried wherever a moment survives, and the relaxation keeps the starting symmetry unless such an order lowers it. All this is at 0 K, for perfectly ordered crystals, without zero-point energy, spin–orbit coupling or a Hubbard U. D3 adds an attraction between pairs of atoms, whose strength goes by their elements and their numbers of neighbours. It is used with Becke–Johnson damping and without its three-body term. D4 has one, but its pair terms differ too, since they depend on charges and have other fitted numbers. In the binding between layers, chains or molecules, that difference outweighed the triples in about half of 38 crystals that we compared. For some elements the pairs' strength can change abruptly with the number of neighbours, which put steps of up to 75 meV per atom in the energies of their measured crystals as we scaled the cells. Such steps turned up with Cr, Mn, Fe, Co, Ni, Ge, Mo, Tc, Ru, Pd, In, Sn, W, Re, Tl and Pb, though seldom with some of them."}, "notes": ["The dispersion term of r²SCAN+D3 can change abruptly with an atom's number of neighbours. As we scaled measured crystals' cells, this put steps of up to 15 meV per atom in the energies of some with Co. We didn't check this crystal or its elements' references for such a step. One could make its cell and energy wrong."], "values": {"volume_Å3_per_atom": 10.1, "density_g_per_cm3": 5.09, "formation_energy_eV_per_atom": -2.479, "band_gap_eV": 1.3, "least_direct_gap_eV": 1.36, "magnetic_order": "antiferromagnetic", "net_spin_moment_μB_per_formula_unit": 0.0, "largest_atomic_spin_moment_μB": 2.52}, "structure": {"cell": {"a": 5.039, "c": 13.774}, "sites": [["Co", "6c", 0, 0, 0.1446], ["Ti", "6c", 0, 0, 0.3553], ["O", "18f", 0.019, 0.3695, 0.92]], "relaxed_in": "r²SCAN+D3", "starting_structure": "a measured one from the Crystallography Open Database", "before_relaxation": {"space_group": "R-3", "cell": {"a": 5.065, "c": 13.92}, "sites": [["Co", "6c", 0, 0, 0.1451], ["Ti", "6c", 0, 0, 0.3535], ["O", "18f", 0.0203, 0.3777, 0.9217]]}}, "measured": ["Measured at an unlisted temperature: a = 5.065 Å and c = 13.920 Å (Newnham et al., Acta Crystallographica 17, 240, 1964; COD 2310633). The relaxed volume is 2.1% smaller. In the measured cell, the relaxed fractional coordinates put every atom within 0.05 Å of its measured place."], "notes_on_the_results": {"notes": ["Relaxed CoTiO₃: space group R-3, 10 atoms in the primitive cell, 10.10 Å³ per atom, 5.09 g/cm³", "Neighbours: Co has 6 O (3 at 2.02 and 3 at 2.15 Å) [CoO₆ octahedron, angles 77 to 102°]. Ti has 6 O (3 at 1.87 and 3 at 2.09 Å) [TiO₆ octahedron, uneven bonds, angles 80 to 103°]. O has 2 Ti at 1.87 and 2.09 Å and 2 Co at 2.02 and 2.15 Å. The shortest Co–Ti distance is 2.90 Å, Ti–Ti 2.97 Å and Co–Co 2.97 Å.", "Formation energy: −2.479 eV per atom, from ferromagnetic fcc Co (space group Fm-3m; r²SCAN+D3 puts this form 24 meV per atom lower than hcp Co), ω-Ti (space group P6/mmm; r²SCAN+D3 puts this form 22 meV per atom lower than hcp Ti) and O₂ molecules.", "Magnetism: antiferromagnetic, with no net moment. Spins are parallel out to 2.97 Å, and opposed in all of the Co–Co pairs at 3.98 Å and in none at 5.04 Å. The moments within atomic spheres, whose radii are about 0.4 of each atom's shortest bond and so grow with it, are Co ±2.52, Ti ±0.04, O ±0.07 μB.", "This is the lowest state found from nine collinear starts. On the structure relaxed from parallel spins, rougher runs with fewer k-points give the states these energies in meV per Co, by the share of Co–Co pairs that are opposed: this order (none at 2.97 Å and all at 3.98 Å), −5.5; parallel, 0; 1/3 at 2.97 Å and none at 3.98 Å, +5.4; 1/3 at 2.97 Å and all at 3.98 Å, +6.7; all at 2.97 Å and all at 3.98 Å, +23. With the full k-points, and relaxed only where that promised a gain, this state lies 5.5 meV per Co below parallel spins. Relaxing this order promised next to no gain, so its structure is the one to which the parallel start relaxed. The list leaves out further states, from +14.0 up.", "Band gap (r²SCAN+D3): 1.30 eV, indirect. The least direct gap is 1.36 eV. That is in the zone of the magnetic cell, which is twice as large as the crystal's primitive cell and folds its bands."]}, "run_times": {"this_calculation": ["r²SCAN+D3 single point, 10 runs: from 4 s (10 atoms, 4×4×4 k-mesh, light settings) to 35 s (10 atoms, 98 k-points, spin-polarised) on 4 vCPUs, summing to 2.1 min.", "r²SCAN+D3 single point, 3 runs (spin-polarised): from 11 s (20 atoms, 256 k-points) to 27 s (10 atoms, 432 k-points) on 16 vCPUs, summing to 53 s.", "r²SCAN+D3 relaxation (10 atoms, 98 k-points, spin-polarised, 8 steps): 40 s on 16 vCPUs (Intel Xeon).", "r²SCAN+D3 single point with band energies, 2 runs (20 atoms, 256 k-points, spin-polarised): 14 s (bands at 18 k-points) and 26 s (bands at 46 k-points) on 16 vCPUs.", "s-dftd3, D3 dispersion energies at several volumes (10 atoms): 1 s on 4 vCPUs (AMD EPYC).", "Together these used 44 vCPU-minutes."]}}